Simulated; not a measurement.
{"fragment": "Si2H6", "formula": "Si2H6", "covered_by": "O*, 15 in the cell, or 12.1 a nm²", "face": "tetragonal MoSi₂(112)", "about": "Part of a network of reactions for the thermal atomic layer deposition of MoSi2 on itself. The slab was cut from the crystal at rev-vdW-DF2's lattice (a = 3.215, c = 7.867 Å), and is 8.3 Å thick, with its lowest 57% of atoms held and Si outermost. In rev-vdW-DF2 it had the lowest surface energy of 19 endings of 9 low-index faces that aren't polar, each in its smallest cell, at chemical potentials midway between those of the film's equilibria with its two neighbouring solids. In rev-vdW-DF2's tests of this slab with Cl, CO and an adatom, a finer k-mesh than the energies' moved an energy of adsorption by up to 0.02 eV (1.8%), a wider cell (where the site was the same) by 0.03 eV (2.3%), and more held layers by 0.09 eV (7.4%), where the percentages are of those energies' mean size. Its outer atoms shift off their symmetric places, in patterns that lie within 0.02 eV a cell of one another. The film is taken to be this form of the crystal, though it may grow in another, or be amorphous.", "method": "Plane-wave PAW DFT in our DFT code. rev-vdW-DF2 made the structures and vibrations, from starts that learned potentials proposed, and r²SCAN+rVV10, optB88-vdW and RPBE are single points on those structures. optB88-vdW is close kin to rev-vdW-DF2, so their agreement shows little. RPBE has no dispersion, so it binds large fragments too weakly, to the slab and to each other. A star marks what is adsorbed. Energies are electronic, with no zero-point energy unless they say so. PET-MAD ran with D3 dispersion. The slab is Mo24Si60, with its lowest 48 atoms held, in a cell of 1.24 nm² by 27.5 Å, with a dipole correction. Its k-mesh is 2×2 shifted for structures and 3×3 for energies, which are extrapolated from a Gaussian smearing of 0.2 eV. Each energy had a search for lower electronic states. rev-vdW-DF2's also tested for a magnet, and the other methods have spin only where it found one. In a bond or a structure the slab's atoms are marked (s) and the layer's (l), and z is from the slab's highest atom under the layer alone. Atoms count as bonded within 1.22 times the sum of their covalent radii plus 0.1 Å, and hollows of different stacking aren't told apart. Wavenumbers are with the slab held still, so by the reduced mass the stretch of a bond to one of its atoms is too low, by up to about half where that atom is much the lighter. The layer is held still too, so the stretch of a heavy atom's bond to one of its light atoms can be several times too low. The layer's copies are spectators, and whatever the equation names is added to them. Every structure has that same count, which stay whole on the slab but are arranged anew, and its energy is taken against the layer alone, as its own search arranged it, which needn't be the lowest way. What is added can squeeze the spectators into the rest of a small cell, which can cost more than on a wide face at this coverage. Only a metal atom that is added, bare or in a complex, may bond to spectators, and not if one of its ligands is their like. Any other bond to one counts as another species, and so as another step. Whether such a layer would form, or last at a process's temperature, isn't tested here.", "the_layer_alone_in_rev-vdW-DF2": {"copies_by_their_bonds": {"O to 2 Si": 9, "O to 1 Mo and 2 Si": 6}, "it_rebuilds_the_face": "It moves atoms of the slab by up to about 1.5 Å."}, "known_errors": ["Against 9 binding energies of H, O and small molecules on Ru, Rh and Ir, derived from measurements, the mean absolute error was 0.33 eV (29% of the mean size) in rev-vdW-DF2, 0.49 (43%) in r²SCAN+rVV10, 0.33 (29%) in optB88-vdW and 0.29 (25%) in RPBE. In rev-vdW-DF2, all of them were too strong. RPBE's error is mostly that of NH₃ and two alkanes, which it binds too weakly or not at all. In rev-vdW-DF2, 7 differences between them of over 0.2 eV (0.61 on average) were 25% off, and 100% had the right sign. So rev-vdW-DF2 missed our pass mark (0.2 eV and 25%, with differences under 50% off and 85% right in sign). Trends between faces are barely tested. No measured case had a halogen, a precursor or a large ligand, or was on Mo or a compound.", "That check is of clean faces. Among spectators only two values were checked, water's binding among O on Ru and CO's barrier to burning among O on Rh (with 0.44 of a layer, against the measured 0.5), and the mean absolute error was 0.18 eV (20% of the mean size) in rev-vdW-DF2, 0.33 (37%) in r²SCAN+rVV10, 0.18 (21%) in optB88-vdW and 0.27 (30%) in RPBE. These are too few for a pass.", "A lower arrangement may exist. A fragment that is no step's reactant has seldom had such a start.", "Of 161 random states and tops on covered faces, a search twice as long from another seed found one lower by over 0.1 eV for 29 (18%), by 1.12 eV at most, and only a higher one for 25. It found one for 1 of the 2 that had none.", "In 14 random cases with no spin in the narrower cells, VASP's r²SCAN+rVV10 gave the saddles' heights over their two ends within 0.008 eV of this program's on average (1.0% of their mean size), and 0.04 eV at worst."], "search": "The learned potential PET-MAD relaxed 56 starts, and then 32 changes to the lowest. The starts brought the free molecule down onto the layer or into a hole in it, or took its poses from the clean face, so a lower form may lie behind a barrier. Some were set aside, as one of the slab's atoms left its site (6 starts); it bonded to a spectator (1 start). Another learned potential relaxed the lowest again. DFT relaxed 6 of the proposed structures.", "reaction": "Si2H6(g) → Si2H6*", "its_energy_eV": {"covered": {"rev-vdW-DF2": -0.62, "r²SCAN+rVV10": -0.62, "optB88-vdW": -0.74, "RPBE": 0.09, "range": "0.83 eV, 160% of their mean size (0.12 eV without RPBE)", "signs": "differ, but only by RPBE's"}, "clean": {"rev-vdW-DF2": -0.39, "r²SCAN+rVV10": -0.38, "optB88-vdW": -0.46, "RPBE": 0.21}}, "rise_from_the_clean_face_eV": {"rev-vdW-DF2": -0.23, "r²SCAN+rVV10": -0.24, "optB88-vdW": -0.27, "RPBE": -0.11, "range": "0.16 eV, 75% of their mean size (0.04 eV without RPBE)", "signs": "agree"}, "in_rev-vdW-DF2": {"bonded": "H to 1 Si", "bonded_on_the_clean_face": "no bond to the slab", "bonds_to_the_slab_Å": {"H6–Si(s)": [1.81]}, "own_bonds_Å": {"Si1–H2": 1.49, "Si1–H3": 1.49, "Si1–H4": 1.49, "Si1–Si5": 2.35, "Si5–H6": 1.55, "Si5–H7": 1.49, "Si5–H8": 1.49}, "bader_charge_e": 0.07, "bader_charges_e": {"Si1": 2.13, "H2": -0.62, "H3": -0.64, "H4": -0.64, "Si5": 1.74, "H6": -0.67, "H7": -0.62, "H8": -0.62}, "work_function_eV": {"the_layer_alone": 5.82, "with_it": 5.15}, "wavenumbers_cm-1": "41 44 66 82 141 158 350 397 431 441 594 610 786 857 896 905 916 1011 1843 2157 2164 2174 2183 2192", "to_the_nearest_spectators_Å": ["H6–O(l) 2.58", "H6–O(l) 2.80", "H2–O(l) 2.89"], "structure_Å": "Si1 0.00 0.00 3.03; H2 -0.11 -1.10 2.03; H3 0.10 -0.58 4.40; H4 1.19 0.85 2.75; Si5 -1.95 1.32 3.00; H6 -2.32 1.57 1.51; H7 -1.79 2.70 3.52; H8 -3.15 0.66 3.58; Si(s) -3.11 0.73 0.11; O(l) -4.68 1.06 0.60; O(l) -2.31 3.80 -0.19; O(l) -0.26 -3.67 0.72"}, "notes": ["Si2H6* is bound differently on the clean face (no bond to the slab), so the two faces' values are of unlike states."], "notes_on_the_results": {"doubts": ["Si2H6*, with the layer, moves an atom of the slab by about 1.45 Å, so it doesn't simply lie on the face as that was cut."]}, "run_times": ["a search for a fragment's layers with the learned potential PET-MAD (105 atoms): 2,355 s on 16 vCPUs (AMD EPYC).", "anneals by molecular dynamics, and relaxations with a learned potential, and not DFT (99 atoms): 109 s on one shared H100.", "relaxations with a learned potential, and not DFT, 2 runs (99 to 107 atoms): 1 to 2 s each on one shared H100.", "rev-vdW-DF2 relaxation of a slab in our DFT code, 11 runs (99 to 107 atoms): 56 to 356 s each on 16 vCPUs (AMD EPYC, Intel Xeon).", "rev-vdW-DF2 single point on a slab in our DFT code, with a search for lower electronic states, 4 runs (99 to 107 atoms): 34 to 617 s each on 16 vCPUs (AMD EPYC).", "a search for a fragment's poses with the learned potential PET-MAD (92 atoms): 175 s on 16 vCPUs (AMD EPYC).", "a search for a fragment's poses among spectators with the learned potential PET-MAD (107 atoms): 508 s on 16 vCPUs (AMD EPYC).", "r²SCAN+rVV10 single point on a slab in our DFT code, with a search for lower electronic states, 2 runs (99 to 107 atoms): 126 to 184 s each on 16 vCPUs (AMD EPYC).", "optB88-vdW single point on a slab in our DFT code, with a search for lower electronic states, 2 runs (99 to 107 atoms): 73 to 138 s each on 16 vCPUs (AMD EPYC, Intel Xeon).", "RPBE single point on a slab in our DFT code, with a search for lower electronic states, 2 runs (99 to 107 atoms): 32 to 50 s each on 16 vCPUs (AMD EPYC).", "rev-vdW-DF2 force constants of an adsorbate by finite differences in our DFT code, 2 runs (107 atoms): 280 to 427 s each on 16 vCPUs (AMD EPYC, Intel Xeon)."]}